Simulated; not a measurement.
{"formula": "Rh2HfAl", "space_group": "P4/mmm", "property": "orbital make-up of the electronic states", "method": {"name": "r²SCAN, with Löwdin's projections of the states", "program": "our DFT code", "known_error": "In our tests on 61 crystals, our DFT code and VASP agreed within 0.05 eV on a centre and 1 point on a share nine times in ten, but another choice of orbitals often changes a share by 10 to 60% of itself, and typically moves a centre by 0.1 eV, or by 0.3 for an early metal's d and 0.7 for a metal's p."}, "notes": ["Our DFT code projects the states on free atoms' orbitals, made orthogonal by Löwdin's method, and our own script averages over energy, so counts and shares are approximate.", "A shell's centre is the mean energy of the middle 80% of its filled states, over all its element's atoms, and its marks are the means around their 10% and 90% points. Its count includes its share of the bonds, so a formally empty shell has one too.", "Energies are from the Fermi level, and states are counted down to −12 eV, or −17 for Hf 5d and Al 3p. A shell may have gaps between its marks, so its centre is a mean and needn't be a level. Weight in a distant band can pull a mark far out, and the centre too.", "Densities of states are of both spins, and are converged to about 5%, except beside narrow peaks and in dips. Those at the Fermi level are averaged over about 0.1 eV, so beside a steep edge they take in its tail.", "The rest of the states lies in shells that aren't named, such as most elements' outer s, or in no orbital, as between the atoms. Most metals' empty p shells aren't projected on, so their neighbours' counts and shares take in part of that weight.", "These states are calculated without spin–orbit coupling, which would split Hf 5d."], "caution": "The crystal's structure or ground state is in some doubt; see the notes after the results.", "structure": {"cell": {"a": 3.213, "c": 5.973}, "sites": [["Rh", "2g", 0, 0, 0.2608], ["Hf", "1c", 0.5, 0.5, 0], ["Al", "1d", 0.5, 0.5, 0.5]], "relaxed_in": "r²SCAN", "starting_structure": "a calculated one from the Alexandria database"}, "values": {"filled_shells": {"Rh 4d": {"electrons_per_atom": 8.4, "centre_eV": -3.49, "lower_mark_eV": -5.3, "upper_mark_eV": -1.8}, "Hf 5d": {"electrons_per_atom": 2.8, "centre_eV": -3.75, "lower_mark_eV": -5.7, "upper_mark_eV": -1.3}, "Al 3p": {"electrons_per_atom": 2.2, "centre_eV": -4.24, "lower_mark_eV": -7.2, "upper_mark_eV": -1.2}}, "states_at_the_fermi_level_per_eV_per_atom": 0.41, "mean_states_per_eV_per_atom_in_ranges_from_the_fermi_level": {"−1.5 to 0 eV": 0.31, "−0.3 to 0 eV": 0.35, "0 to 0.3 eV": 0.54, "0 to 1.5 eV": 0.75}, "shares_at_the_fermi_level_percent": {"Rh 4d": 49, "Hf 5d": 21, "Al 3p": 13, "the rest": 17}, "states_at_the_fermi_level_per_eV_per_atom_of_its_element": {"Rh 4d": 0.4, "Hf 5d": 0.35, "Al 3p": 0.2}}, "ground_state": {"method": "r²SCAN", "program": "our DFT code", "energy_above_hull_meV_per_atom": 79, "magnetic_order": "none"}, "notes_on_the_results": {"notes": ["Within 1.5 eV of the Fermi level the density of states, per eV and atom and averaged over about 0.1 eV, is highest (0.97) at +1.00 eV. Within 1.5 eV of the Fermi level it is lowest (0.19) at −0.75 eV.", "The remaining notes are on the crystal's structure and ground state.", "The crystal lies 79 meV per atom above another structure of this formula, one from OQMD in space group I4/mmm."]}, "run_times": {"this_property": ["Our DFT code, r²SCAN single point with density of states (4 atoms, 726 k-points, 4,400-point k-mesh for the density of states): 37 s on 4 vCPUs (Intel Xeon)."]}}